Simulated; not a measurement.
{"formula": "Fe2NiSi", "space_group": "I4/mmm", "property": "optical response and colour of a metal", "method": {"name": "r²SCAN", "program": "dft", "known_error": "In our tests on 21 metals, its reflectance near 633 nm missed the measured one by 4 percentage points in the median, but by 19 to 28 in copper, TiN and AuAl₂, and in an earlier test by 38 in VN."}, "notes": ["The spectrum is that of independent particles, without local fields or spin–orbit coupling. The free electrons' damping isn't calculated, but taken as 0.1 eV. The transitions between bands are smeared by 0.1 eV, and their lifetimes, which would smooth peaks and dips, are left out.", "A reflectance is a flat surface's at normal incidence, and the colour is that of its mirror reflection in daylight. They and ε are means over polarisations. The film is free-standing and has that mean ε, and the sunlight is AM1.5G. The sphere is far smaller than the wavelength, and a value for a range is a mean over photon energy.", "These are the figures of the magnetic order that is given, and can change much with that order. The plasma energy and colour can be far off if the moments are false.", "The lowest plasmon is taken as the first energy at which ε₁ rises through zero with an ε₂ under 2, or under 5 if that zero is sharp. The strongest peak of energy loss can lie far higher. Over 8 eV ε₁ often grazes zero, so the plasmon can be many eV wide, and another zero could have counted. Its energy hasn't been tested against measurement.", "The remaining notes are on the crystal's structure and ground state.", "r²SCAN puts the magnetic metals Cr, Fe and Co too low in energy beside many of their compounds, so one that has been made can seem unstable, most of all where that element is among its competing phases.", "r²SCAN can give a metal moments that are too large, or that the real one lacks, and can choose the wrong order."], "caution": "The crystal's structure or ground state is in some doubt; see the notes after the results.", "structure": {"cell": {"a": 3.438, "c": 7.519}, "sites": [["Fe", "4d", 0, 0.5, 0.25], ["Ni", "2a", 0, 0, 0], ["Si", "2b", 0, 0, 0.5]], "relaxed_in": "r²SCAN", "starting_structure": "a calculated one from the Alexandria database"}, "values": {"unscreened_plasma_energy_of_free_electrons_eV": 5.69, "least_unscreened_plasma_energy_over_polarisations_eV": 5.48, "polarisation_of_plasmon_and_onset": "none, as they are those of the mean ε", "lowest_plasmon_eV": 19.79, "interband_onset_eV": null, "reflectance_percent": {"450 nm": 51, "550 nm": 58, "633 nm": 61, "650 nm": 61}, "permittivity_at_633_nm": {"ε1": -5.7, "ε2": 22}, "interband_ε2": {"0.5 eV": 24, "0.75 eV": 30, "1 eV": 29, "1.25 eV": 31, "1.5 eV": 28, "2 eV": 21, "3 eV": 13, "5 eV": 7.7}, "plasmonic_quality_−ε1/ε2_at_633_nm": 0.25, "colour_CIELAB": {"L*": 81, "a*": 0, "b*": 7, "C*": 7}, "sunlight_absorbed_by_an_opaque_piece_percent": 39, "daylight_through_a_10_nm_film_percent": 23, "width_of_hyperbolic_range_eV": 0.0, "absorption_of_a_small_sphere_in_water_um2_per_um3": {"400 to 700 nm": 17, "700 to 1350 nm": 4.7}, "mean_interband_ε2_from_800_to_2500_nm": 29}, "ground_state": {"method": "r²SCAN", "program": "dft", "energy_above_hull_meV_per_atom": 31, "magnetic_order": "ferromagnetic"}, "notes_on_the_results": {"notes": ["The free electrons' plasma energy is 5.69 eV (5.5 across c and 6.1 along c). The mean ε₁ first rises through zero at 3.57 eV, but with an ε₂ of 9.9 that is too damped to count as a plasmon. The lowest zero that is sharp, or has little loss, is the plasmon at 19.79 eV.", "Up to 8 eV, the mean ε₂ of the transitions between bands has a local peak of 31 at 1.2 eV. It is already over 1 at 0.3 eV, the lowest energy that is looked at, so no onset is given. A clear window, in which it stays under 1 just above the plasmon, is looked for only where the plasmon lies under 5 eV.", "The absorption of a small sphere of it in water has no strong, clear peak between 0.5 and 5 eV, but rises to 51 μm² per μm³ by 5 eV. The sphere's plasmon needs ε₁ near −3.5 and a small ε₂.", "From 3.66 eV to 4.76 eV, ε₁ is negative for one polarisation and positive for another, and that is the widest of several such stretches. But to count as hyperbolic it has to be larger in size than ε₂ in both, and no such range is 0.05 eV wide. Within that stretch it comes nearest at 4.56 eV, where ε is −1.2 + 7.2i across c and 1.2 + 6.8i along c.", "The remaining notes are on the crystal's structure and ground state.", "Another structure of this formula, one from the Materials Project in space group F-43m, lies 18 meV per atom below the crystal."]}, "run_times": {"this_property": ["r²SCAN single point with independent-particle optics (4 atoms, 4,800 k-points, 62 bands, k·p interpolation between the k-points, spin-polarised): 3.0 min on 4 vCPUs (Intel Xeon)."]}}